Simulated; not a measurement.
{"formula": "AgRhF4", "space_group": "Cmmm", "property": "band gap", "method": {"name": "HSE06, without phonons or spin–orbit coupling, but for the values that name the coupling", "program": "dft", "known_error": "In our tests on 13 compounds of Ru, Rh or Os without moments, to which it gave under 2.3 eV, HSE06's gap was always wider than the measured one, by 0.35 eV on average."}, "notes": ["If this gap lies between the filled and the empty d levels of Rh, excitations within that shell can absorb light far below it.", "Coordinates of k are in the reciprocal axes of the conventional cell."], "structure": {"cell": {"a": 7.465, "b": 7.607, "c": 3.11}, "sites": [["Ag", "2a", 0, 0, 0], ["Rh", "2c", 0.5, 0, 0.5], ["F", "4h", 0.2357, 0, 0.5], ["F", "4i", 0, 0.3319, 0]], "relaxed_in": "r²SCAN", "starting_structure": "a calculated one, made by putting other elements into a structure from the Materials Project or the Crystallography Open Database and relaxing it with the learned potential PET-OMat"}, "values": {"band_gap_eV": 2.75, "gap_type": "indirect, but nearly direct", "valence_top_at": "Γ", "conduction_bottom_at": "zone-boundary point k = (0, 1, 0.5)", "least_direct_gap_eV": 2.77, "least_direct_gap_at": "zone-boundary point k = (0, 1, 0)", "band_gap_with_spin_orbit_eV": 2.76}, "ground_state": {"method": "r²SCAN", "program": "dft", "energy_above_hull_meV_per_atom": 54, "band_gap_eV": 1.15, "magnetic_order": "none"}, "notes_on_the_results": {"notes": ["The gap with spin–orbit coupling is HSE06's, plus the 0.01 eV that the coupling adds to the gap in r²SCAN on this structure.", "The remaining notes are on the crystal's structure and ground state.", "Another structure of this formula, one built by analogy with a form of LiCoF₄, in space group P2_1/c, lies 49 meV per atom below the crystal."]}, "run_times": {"this_property": ["HSE06 single point with band energies (6 atoms, 225 k-points, bands at 8 k-points): 14 s on 16 vCPUs (Intel Xeon).", "r²SCAN+SOC single point with band energies (6 atoms, 90 k-points, with a search for the band edges over many further k-points): 5 s on 16 vCPUs (Intel Xeon).", "Together these used 5.1 vCPU-minutes.", "Of these, the runs added for a study of the band edges with spin–orbit coupling (methods run: r²SCAN+SOC) used 80 vCPU-seconds.", "A calculation may also rest on runs that weren't added for it."]}}